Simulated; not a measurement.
{"formula": "NaNbO2", "space_group": "P6_3/mmc", "property": "large polarons", "method": {"name": "r²SCAN, by Fröhlich's model and Feynman's solution of it, from the band masses, the Born charges and the vibrations at Γ", "program": "dft", "known_error": "In our tests on six simple semiconductors and halides, the electrons' coupling lay within 20% of the value that follows from measurements in five (listed by Devreese, arXiv:cond-mat/0004497) and was half of it in CuCl (whose measured phonon we took from memory), and holes, edges of d or f bands and compounds of Pb, Bi or Po weren't tested."}, "notes": ["Masses are in electron masses, at the polar phonons' energy from each band edge, and α is the Fröhlich coupling. The model leaves out short-range forces, which can trap a carrier whatever its α.", "Here k is in the reciprocal vectors of the cell that is given.", "The remaining notes are on the crystal's structure and ground state.", "The gap in r²SCAN is typically 20 to 30% too narrow, by our tests."], "structure": {"cell": {"a": 2.957, "c": 11.507}, "sites": [["Na", "2a", 0, 0, 0], ["Nb", "2c", "1/3", "2/3", 0.25], ["O", "4f", "1/3", "2/3", 0.6367]], "relaxed_in": "r²SCAN", "starting_structure": "a measured one from the Crystallography Open Database"}, "values": {"electron_frohlich_coupling": 0.693, "electron_polaron_binding_meV": 43, "electron_polaron_mass_m_e": 1.8, "hole_frohlich_coupling": 0.567, "hole_polaron_binding_meV": 35, "hole_polaron_mass_m_e": 0.8, "mean_longitudinal_polar_phonon_meV": 61}, "ground_state": {"method": "r²SCAN", "program": "dft", "energy_above_hull_meV_per_atom": 0, "magnetic_order": "none"}, "notes_on_the_results": {"notes": ["ε∞ is 7.78 and ε₀ is 10.7, and 1/ε∞ − 1/ε₀, as a mean over directions, is 0.0411. The longitudinal polar modes that screen most lie between 41 and 84 meV.", "Electrons, at a point near k = (0.08, 0.08, 0): the conductivity mass is 1.6, and α uses ⟨√m⟩² = 1.3. Summed over the polar modes, α is 0.69, and with a mean phonon of 61 meV the length √(ħ/2mω) is 7.0 Å. The polaron is bound by 42.5 meV, and its mass is 1.8.", "Holes, at Γ: the conductivity mass is 0.73, and α uses ⟨√m⟩² = 0.73. Summed over the polar modes, α is 0.57, and with a mean phonon of 61 meV the length √(ħ/2mω) is 9.2 Å. The polaron is bound by 34.9 meV, and its mass is 0.80.", "Each band within 0.12 eV of an edge is calculated out to 0.4 Å⁻¹ from it, and interpolated smoothly between the calculated directions. The conductivity mass is from the carriers' mean squared speed in those bands, by Boltzmann's weights. Their kT is set to two fifths of the phonons' energy, so that a parabolic band's current would be carried at that energy.", "For the coupling and the range of masses, a band is taken as a parabola in each direction, which understates α and the polaron's mass where it flattens further out. Where it doesn't reach the phonons' energy, the parabola is fitted where it comes nearest to that, and is rough. In the coupling, a split-off band counts by its Boltzmann factor at 300 K, or is left out if it's over 0.04 eV away and flat in some direction. A polaron's mass is the conductivity mass times the factor that Feynman's whole solution gives for the ellipsoid that best fits its band."]}, "run_times": {"this_property": ["r²SCAN DFPT Γ-point phonons, permittivity and Born charges with their ground state (8 atoms, 243 k-points, further k-points of its own for the field's response): 12 s on 16 vCPUs (AMD EPYC).", "r²SCAN single point with band energies, 4 runs (8 atoms, 128 k-points): from 6 s (bands at 99 k-points) to 7 s (bands at 14 k-points) on 4 vCPUs, summing to 25 s.", "Together these used 4.9 vCPU-minutes."]}}